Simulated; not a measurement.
{"formula": "Li2ThAs2", "space_group": "P-3m1", "property": "relaxed structure and formation energy", "method": {"name": "r²SCAN", "program": "our DFT code", "known_error": "On compounds other than oxides and halides in our tests, it missed measured formation enthalpies by 0.06 eV per atom and volumes by 1.6% on average. Its competing phases and elements may have used any of our builds. Put on one zero, their energies agreed within 0.13 meV per atom in nine of ten, but about one magnetic run in fifty ended in another state."}, "notes": ["A learned potential took the relaxation's first steps, and DFT finished it. No distortion of lower symmetry was looked for, except any that an order of spins or orbitals brings, so the crystal may be unstable against one.", "The values with spin–orbit coupling rest on a further run, with no atom moved. All the others leave it out. In our tests on ThN and ThTe, the coupling raised the formation energy by 0.01 eV per atom in our DFT code, but by 0.06 and 0.03 in VASP.", "The hull is built from a list of measured and predicted phases of these elements, in the same method. Most of those were relaxed by a learned potential and then loosely by DFT, which in a few left the potential's cell as it was.", "In our tests the cohesive energies of Th to Cm missed by up to 1 eV per atom.", "The formation energy is relative to bcc Li, fcc Th and black As (not its usual form).", "Our list of phases has no other structure of this formula, so none was compared.", "Thorium has no stable isotope, so this crystal is radioactive.", "The gap in r²SCAN is typically 20 to 30% too narrow, by our tests.", "With spin–orbit coupling a gap in r²SCAN is usually too narrow, so it needn't be nearer the real one than the gap without."], "structure": {"cell": {"a": 4.306, "c": 6.973}, "sites": [["Li", "2d", "1/3", "2/3", 0.38], ["Th", "1a", 0, 0, 0], ["As", "2d", "1/3", "2/3", 0.762]], "relaxed_in": "r²SCAN", "before_relaxation": {"source": "a calculated one from the Open Quantum Materials Database", "space_group": "P-3m1", "cell": {"a": 4.294, "c": 6.951}, "sites": [["Li", "2d", "1/3", "2/3", 0.378], ["Th", "1a", 0, 0, 0], ["As", "2d", "1/3", "2/3", 0.7619]]}}, "values": {"formation_energy_eV_per_atom": -1.209, "energy_above_hull_meV_per_atom": 0, "cohesive_energy_eV_per_atom": 4.18, "band_gap_eV": 1.41, "gap_is_direct": false, "least_direct_gap_eV": 1.66, "density_g_per_cm3": 5.87, "volume_Å3_per_atom": 22.39, "magnetic_order": "none", "formation_energy_with_spin_orbit_eV_per_atom": -1.211, "band_gap_with_spin_orbit_eV": 1.31, "least_direct_gap_with_spin_orbit_eV": 1.53, "dimensions_of_bonding": 3, "is_polar": false, "nearest_neighbours_Å": {"Li–As": 2.66, "Th–As": 2.99}, "neighbours": {"Li": "4 As (1 at 2.66 and 3 at 2.68 Å) [LiAs₄ tetrahedron]", "Th": "6 As at 2.99 Å [ThAs₆ octahedron]", "As": "4 Li (1 at 2.66 and 3 at 2.68 Å) and 3 Th at 2.99 Å"}, "shortest_distances_of_other_pairs_Å": {"Li–Li": 3.0, "Li–Th": 3.63}, "lowest_mixture_of_other_formulas": [{"formula": "Li3As", "space_group": "P6_3/mmc", "share_of_atoms": 0.533, "formation_energy_eV_per_atom": -0.823, "structure_is_from": "the Materials Project"}, {"formula": "Th3As4", "space_group": "I-43d", "share_of_atoms": 0.467, "formation_energy_eV_per_atom": -1.555, "structure_is_from": "the Materials Project"}], "energy_above_that_mixture_meV_per_atom": -45}, "notes_on_the_results": {"notes": ["Through its 4 As, Li shares edges with 3 Li and 3 Th, and corners with 6 Li (Li–As–Li 107°) and 6 Th. Through its 6 As, Th shares edges with 6 Li and 6 Th, and corners with 12 Li.", "The relaxed crystal is itself among the listed phases, one built by analogy with a form of Li₂CeAs₂.", "No moments survive from a start with parallel spins.", "The band gap is indirect, from Γ to L. The least direct gap lies at L."]}, "run_times": {"relaxation_and_ground_state": ["The learned potential PET-MAD, first guess at the structure, which DFT may not use (5 atoms): 12 s on 4 vCPUs (AMD EPYC).", "Our DFT code, r²SCAN single point, 3 runs (5 atoms): from 5 s (75 k-points) to 12 s (450 k-points) on 4 vCPUs (Intel Xeon), summing to 26 s.", "Our DFT code, r²SCAN relaxation (5 atoms, 108 k-points, 5 steps): 9 s on 4 vCPUs (Intel Xeon).", "Our DFT code, r²SCAN single point with band energies, 2 runs (5 atoms, 108 k-points): 6 s (bands at 70 k-points) and 8 s (bands at 8 k-points) on 4 vCPUs (Intel Xeon).", "Our DFT code, r²SCAN+SOC single point with band energies (5 atoms, 75 k-points, bands at 10 k-points): 8 s on 4 vCPUs (Intel Xeon).", "Our DFT code, r²SCAN+SOC single point with band energies (5 atoms, 75 k-points, with a search for the band edges over many further k-points): 5 s on 16 vCPUs (Intel Xeon).", "Together these used 5.9 vCPU-minutes."]}}